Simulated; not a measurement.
{"formula": "BaIrSnGe", "space_group": "P4/nmm", "property": "relaxed structure and formation energy", "method": {"name": "r²SCAN", "program": "our DFT code", "known_error": "On alloys and other crystals with few anions or none in our tests, it missed measured formation enthalpies by 0.05 eV per atom and volumes by 1.5% on average. Its competing phases and elements may have used any of our builds. Put on one zero, their energies agreed within 0.13 meV per atom in nine of ten, but about one magnetic run in fifty ended in another state."}, "notes": ["A learned potential took the relaxation's first steps, and DFT finished it. No distortion of lower symmetry was looked for, except any that an order of spins or orbitals brings, so the crystal may be unstable against one.", "The values with spin–orbit coupling rest on a further run, with no atom moved. All the others leave it out. In our tests on six compounds, our DFT code and VASP differed by 0.01 eV per atom on average in the coupling's effect on the formation energy.", "The hull is built from a list of measured and predicted phases of these elements, in the same method. Most of those were relaxed by a learned potential and then loosely by DFT, which in a few left the potential's cell as it was.", "In our tests the cohesive energies of 22 transition metals missed by 0.4 eV per atom on average, and a compound carries its elements' errors in proportion.", "The states at the Fermi level are averaged over about 0.1 eV.", "The formation energy is relative to bcc Ba, fcc Ir, grey Sn and diamond Ge.", "Our list of phases has no other structure of this formula, so none was compared.", "r²SCAN puts grey tin, the reference for Sn, about 0.1 eV per atom too far below white tin, the metal (against the real difference in Mehl et al., arXiv:2010.07168). So a metal's formation energy can be about 0.1 eV too high for each Sn atom, as our fit to measured intermetallics also finds, with a wide scatter. That changes its energy above the hull only where elemental Sn is a competing phase."], "values": {"formation_energy_eV_per_atom": -0.603, "energy_above_hull_meV_per_atom": 96, "cohesive_energy_eV_per_atom": 4.68, "band_gap_eV": 0.0, "states_at_fermi_level_per_eV_per_atom": 0.37, "unenhanced_sommerfeld_coefficient_mJ_per_K2_per_mol_of_atoms": 0.88, "density_g_per_cm3": 7.99, "volume_Å3_per_atom": 27.07, "magnetic_order": "none", "formation_energy_with_spin_orbit_eV_per_atom": -0.588, "band_gap_with_spin_orbit_eV": 0.0, "states_at_fermi_level_with_spin_orbit_per_eV_per_atom": 0.36, "dimensions_of_bonding": 3, "is_polar": false, "nearest_neighbours_Å": {"Ir–Ge": 2.46, "Sn–Sn": 2.98, "Ba–Ge": 3.42}, "neighbours": {"Ba": "4 Ge at 3.42 Å, 4 Ir at 3.63 Å, 4 Sn at 3.78 Å and 4 Ba at 4.22 Å", "Ir": "4 Ge at 2.46 Å, 4 Ir at 2.98 Å and 4 Ba at 3.63 Å", "Sn": "4 Sn at 2.98 Å and 4 Ba at 3.78 Å", "Ge": "4 Ir at 2.46 Å and 4 Ba at 3.42 Å"}, "shortest_distances_of_other_pairs_Å": {"Ge–Ge": 3.93}, "lowest_mixture_of_other_formulas": [{"formula": "BaIr2Ge2", "space_group": "P2_1/c", "share_of_atoms": 0.625, "formation_energy_eV_per_atom": -0.701, "structure_is_by_analogy": true}, {"formula": "BaSn2", "space_group": "P-3m1", "share_of_atoms": 0.375, "formation_energy_eV_per_atom": -0.696, "structure_is_from": "the Materials Project"}], "energy_above_that_mixture_meV_per_atom": 96}, "structure": {"origin_choice": 2, "cell": {"a": 4.217, "c": 12.179}, "sites": [["Ba", "2c", 0.25, 0.25, 0.2422], ["Ir", "2a", 0.75, 0.25, 0], ["Sn", "2b", 0.75, 0.25, 0.5], ["Ge", "2c", 0.25, 0.25, 0.8952]], "relaxed_in": "r²SCAN", "before_relaxation": {"source": "a calculated one from the Alexandria database", "space_group": "P4/nmm", "origin_choice": 2, "cell": {"a": 4.259, "c": 12.171}, "sites": [["Ba", "2c", 0.25, 0.25, 0.2425], ["Ir", "2a", 0.75, 0.25, 0], ["Sn", "2b", 0.75, 0.25, 0.5], ["Ge", "2c", 0.25, 0.25, 0.8935]]}}, "notes_on_the_results": {"notes": ["No lower state came from starting with parallel or opposed spins."]}, "run_times": {"relaxation_and_ground_state": ["The learned potential PET-MAD, first guess at the structure, which DFT may not use (8 atoms): 16 s on 4 vCPUs (AMD EPYC).", "Our DFT code, r²SCAN single point, 7 runs: from 8 s (8 atoms, 144 k-points, light settings) to 27 s (16 atoms, 72 k-points, spin-polarised, light settings) on 4 vCPUs, summing to 99 s.", "Our DFT code, r²SCAN single point, 2 runs (16 atoms, 72 k-points, spin-polarised, light settings): 9 to 21 s each on 16 vCPUs.", "Our DFT code, r²SCAN relaxation (8 atoms, 243 k-points, 5 steps): 14 s on 16 vCPUs (Intel Xeon).", "Our DFT code, r²SCAN single point with band energies (8 atoms, 196 k-points, bands at 121 k-points): 5 s on 16 vCPUs (AMD EPYC).", "Our DFT code, r²SCAN single point with density of states (8 atoms, 147 k-points, 1,176-point k-mesh for the density of states): 18 s on 4 vCPUs (Intel Xeon).", "Our DFT code, r²SCAN+SOC single point with density of states (8 atoms, 147 k-points, 1,176-point k-mesh for the density of states): 26 s on 16 vCPUs (AMD EPYC).", "Together these used 29 vCPU-minutes."]}}